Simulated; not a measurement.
{"formula": "KLi2PbF8", "space_group": "P-1", "property": "Bader charges", "method": {"name": "r²SCAN, with Bader's analysis of the density", "program": "our DFT code", "known_error": "In our tests on over 100 crystals, our DFT code's and VASP's mean charges of an element differed by 0.01 e in the median, and by about 0.3 e at most, in perchlorates, where our DFT code's match a calculation with all the electrons."}, "notes": ["Sites are numbered by element in the order of the structure's list, and are given only where an element's atoms differ by 0.05 e or more.", "A Bader charge is not an oxidation state: in a salt it's usually smaller, and in an alloy it also counts how the atoms share the space.", "Our own script averages the atoms' charges, and gives any maximum of the density on a bond between two like atoms of a non-metal or metalloid to those atoms.", "The values leave out spin–orbit coupling.", "The remaining notes are on the crystal's structure and ground state.", "Where the moments lie on non-metals, the gap in r²SCAN can be far narrower than a hybrid functional's.", "r²SCAN can choose the wrong magnetic order, or give one to a crystal that really has none."], "caution": "The crystal's structure or ground state is in some doubt; see the notes after the results.", "values": {"mean_charges_e": {"K": 0.92, "Li": 0.92, "Pb": 2.51, "F": -0.66}, "charges_of_unlike_sites_e": {"F1": -0.72, "F2": -0.72, "F3": -0.74, "F4": -0.46}, "mean_basin_volumes_Å3": {"K": 19.8, "Li": 3.2, "Pb": 12.8, "F": 16.0}}, "structure": {"cell": {"a": 4.751, "b": 4.731, "c": 7.652, "alpha": 92.48, "beta": 91.02, "gamma": 92.49}, "sites": [["K", "1a", 0, 0, 0], ["Li", "2i", 0.476, 0.5088, 0.2979], ["Pb", "1b", 0, 0, 0.5], ["F", "2i", 0.2357, 0.1703, 0.3028], ["F", "2i", 0.2276, 0.2026, 0.7065], ["F", "2i", 0.2795, 0.6715, 0.5026], ["F", "2i", 0.3325, 0.5604, 0.0606]], "relaxed_in": "r²SCAN", "starting_structure": "a calculated one from the Alexandria database"}, "ground_state": {"method": "r²SCAN", "program": "our DFT code", "energy_above_hull_meV_per_atom": 52, "magnetic_order": "ferromagnetic", "kind_of_order_is_decided_in_this_method": false}, "notes_on_the_results": {"notes": ["The basins leave out 3% of the cell, where the density is under 0.001 electrons per bohr³.", "The remaining notes are on the crystal's structure and ground state.", "The magnetic order is undecided, since the lowest states are too close to rank with confidence.", "The gap depends on the order: in r²SCAN and on the same k-points, another state, with opposed spins and no net moment, has a gap that is 0.05 eV wider."]}, "run_times": {"this_property": ["Our DFT code, r²SCAN single point with Bader charges (12 atoms, 224 k-points, spin-polarised): 27 s on 16 vCPUs (Intel Xeon)."]}}